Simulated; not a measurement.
{"formula": "Na3ScCr2S6", "space_group": "C2/m", "property": "magnetic ordering temperature, exchange couplings and magnons", "method": {"name": "r²SCAN fit to collinear orders' energies, with a classical Monte Carlo", "program": "The DFT code and UppASD 6.0.2", "known_error": "On insulators in our tests, it came within a quarter of the measured ordering temperature for 8 of 17, and was mostly too high."}, "notes": ["These values belong to the calculated collinear order, which may well not be the real one, and another order would have others.", "The couplings are from the energies of collinear orders, with the relaxed crystal held. 16 runs were made, in cells of up to 24 atoms. The k-meshes have 24 to 45 points.", "The Curie–Weiss temperature is much rougher than an ordering temperature, and can have the wrong sign where couplings compete.", "A coupling's neighbours are the number of such pairs that an atom of its first site has, on average.", "With the same couplings, quantum spins S would have mean-field and Curie–Weiss temperatures (S + 1)/S times as large as these classical ones.", "For Cr, Mn, Fe and Ni, r²SCAN's couplings are about 1.2 to 2.2 times too strong (judging by Alaei et al., arXiv:2504.15764). Classical spins order too low, which partly hides that in the temperature.", "The remaining notes are on the crystal's structure and ground state.", "r²SCAN can choose the wrong magnetic order, or give one to a crystal that really has none."], "caution": "Some of these results are doubtful; see the notes after them.", "structure": {"cell": {"a": 6.28, "b": 10.877, "c": 6.856, "beta": 107.83}, "sites": [["Na", "2a", 0, 0, 0], ["Na", "4g", 0, 0.336, 0], ["Sc", "2d", 0, 0.5, 0.5], ["Cr", "4h", 0, 0.1669, 0.5], ["S", "4i", 0.2208, 0, 0.7073], ["S", "8j", 0.2434, 0.3258, 0.707]], "relaxed_in": "r²SCAN", "starting_structure": "a calculated one from the Alexandria database"}, "values": {"neel_temperature_K": 14, "mean_field_temperature_K": 85, "curie_weiss_temperature_K": 84, "model_keeps_the_order": true, "magnon_bandwidth_meV": null, "mean_spins_with_what_they_induce_μB": {"Cr": 3.0}, "chief_couplings": [{"pair": "Cr–Cr", "distance_Å": 3.63, "neighbours": 2, "J_meV": 7.65}, {"pair": "Cr–Cr", "distance_Å": 3.63, "neighbours": 1, "J_meV": 7.22}, {"pair": "Cr–Cr", "distance_Å": 6.28, "neighbours": 2, "J_meV": 0.57}, {"pair": "Cr–Cr", "distance_Å": 6.28, "neighbours": 4, "J_meV": 0.54}, {"pair": "Cr–Cr", "distance_Å": 7.25, "neighbours": 1, "J_meV": -4.03}]}, "ground_state": {"method": "r²SCAN", "program": "dft", "energy_above_hull_meV_per_atom": 16, "magnetic_order": "antiferromagnetic", "kind_of_order_is_decided_in_this_method": false}, "notes_on_the_results": {"notes": ["They are fitted to E = −Σ J e·e over pairs of unit vectors, so a positive J favours parallel spins. There are 7 couplings, out to 7.2 Å, which take in those of longer bonds. Of the couplings, 2 are too small to tell from none, and taken as none. The fit has no separate term for one bond within that reach, at 7.25 Å, so its coupling is either missing or taken in by others. The fit misses the energies by 0.22 meV per spin, where those energies span 19 meV per spin. So large a misfit could hide weak couplings that matter, so the results are rough.", "All of one atom's couplings add up to: Cr +21.8 meV.", "Cooled in UppASD, the model ends in a spiral or canted state, 0.08 meV per spin below this order. That gain is only 0.7% of the cooled state's energy. In that state the Cr–Cr pairs at 3.63 Å that are parallel in this order have a mean cosine of +0.94, and the Cr–Cr pairs at 7.25 Å that are parallel in this order have a mean cosine of +0.47. That is so near to this order that it counts as the same.", "In one direction its order has next to no stiffness, since its layers or chains are hardly coupled or since couplings cancel, and a lone layer or chain of such spins never quite orders. So the Monte Carlo's figure is only an estimate: the temperature at which the order spreads across the finite sample that was simulated, or across one of its layers. Whether and where the real crystal orders would depend on its anisotropy and on quantum fluctuations, which are left out.", "Since this order isn't stable in the model, it has no magnons.", "The remaining notes are on the crystal's structure and ground state.", "The magnetic order is undecided, since the lowest states are too close to rank with confidence.", "The gap depends on the order: in r²SCAN and on the same k-points, another state, with a net moment of 6.0 μB per formula unit, has a gap that is 0.12 eV narrower.", "Without a U, the gap in r²SCAN of a compound with moments on an open d shell can be several times too narrow."]}, "run_times": {"this_property": ["r²SCAN single point, 14 runs (24 atoms, spin-polarised): from 6 s (32 k-points) to 22 s (24 k-points) on 16 vCPUs, summing to 2.9 min.", "r²SCAN single point, 2 runs (12 atoms, 45 k-points, spin-polarised): 12 to 20 s each on 4 vCPUs (Intel Xeon).", "UppASD, classical Heisenberg Monte Carlo temperature scan with the model's ground state (4 spins and 20 couplings per cell, supercells of some thousands of spins): 43 s on 16 vCPUs (AMD EPYC).", "Together these used 61 vCPU-minutes."]}}